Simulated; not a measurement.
{"formula": "BaSrMnWO6", "space_group": "F-43m", "property": "lattice thermal conductivity", "of": {"temperature_K": 300}, "method": {"name": "harmonic phonons by finite displacements in r²SCAN+U", "program": "Our DFT code for the forces and phonopy 4.13 for the interpolation, with our own scripts for the force constants and sums", "known_error": "In our tests of r²SCAN, 11 of 136 crystals with a measured structure had an imaginary mode, and in 7 crystals whose lowest mode was at 20i to 73i cm⁻¹, VASP's lay within 9 cm⁻¹ of it."}, "notes": ["Its magnetic state has less symmetry than its space group, as has any distortion that comes with it, which can split modes, and where it makes two kinds of one named point, the softer is listed.", "The values leave out spin–orbit coupling.", "The remaining notes are on the crystal's structure and ground state.", "In our tests on oxides of divalent Mn or Ni, the gap in r²SCAN with a U was mostly too narrow, by up to 1.8 eV.", "r²SCAN+U can choose the wrong magnetic order, or give one to a crystal that really has none."], "caution": "Some of these results are doubtful; see the notes after them.", "values": {"conductivity_W_per_m_K": null}, "structure": {"cell": {"a": 8.142}, "sites": [["Ba", "4a", 0, 0, 0], ["Sr", "4b", 0.5, 0.5, 0.5], ["Mn", "4c", 0.25, 0.25, 0.25], ["W", "4d", 0.75, 0.75, 0.75], ["O", "24g", 0.5141, 0.25, 0.25]], "relaxed_in": "r²SCAN+U (U = 1.7 eV on Mn and 3 eV on W)", "starting_structure": "a calculated one from the Materials Project"}, "ground_state": {"method": "r²SCAN+U", "program": "our DFT code", "energy_above_hull_meV_per_atom": 19, "magnetic_order": "antiferromagnetic"}, "notes_on_the_results": {"notes": ["No conductivity was calculated, since the Boltzmann equation needs every phonon to be real.", "There are imaginary modes at 4 of the 4 wavevectors that were calculated. The lowest calculated mode is 114i cm⁻¹ at Γ. It has 100% of its kinetic energy on O. O moves furthest. So the crystal would distort at 0 K, unless zero-point motion prevents it. Heat can make such a structure stable, which harmonic phonons can't show."]}, "run_times": {"this_property": ["Our DFT code, r²SCAN+U single point (20 atoms, 108 k-points, spin-polarised): 61 s on 4 vCPUs (AMD EPYC).", "Our DFT code, r²SCAN+U single point, 60 runs (spin-polarised): from 23 s (20 atoms, 108 k-points) to 1.7 min (40 atoms, 54 k-points) on 16 vCPUs, summing to 60 min.", "Our DFT code, PBEsol+U single point, 2 runs (20 atoms, spin-polarised): 18 s (32 k-points) and 47 s (196 k-points) on 4 vCPUs (AMD EPYC).", "Our DFT code, PBEsol+U relaxation (20 atoms, 32 k-points, spin-polarised, 5 steps): 14 s on 4 vCPUs (AMD EPYC).", "Our DFT code, PBEsol+U single point with band energies, 2 runs (20 atoms, 196 k-points, spin-polarised): 26 s (bands at 41 k-points) and 26 s (bands at 28 k-points) on 16 vCPUs (AMD EPYC).", "Our DFT code, PBEsol+U DFPT permittivity and Born charges with their ground state (20 atoms, 64 k-points, further k-points of its own for the field's response, spin-polarised): 47 s on 16 vCPUs (AMD EPYC).", "phonopy, phonon spectrum and thermal properties from given force constants (10 atoms): 6 s on 4 vCPUs (Intel Xeon).", "phonopy, phonon density of states from given force constants (10 atoms): 3 s on 4 vCPUs (AMD EPYC).", "Together these used 17 vCPU-hours."]}}